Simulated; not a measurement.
{"material": "Pmmn Ag₃Sn(100) on Fm-3m Co(100)", "family": "joints between two conductors", "design": {"substrate": "Co Fm-3m", "film": "Ag3Sn", "fit": 1}, "method": "One abrupt interface between two stoichiometric slabs in vacuum, at 0 K, with the film strained to the substrate. Indices are on the axes of each space group's standard setting. Each crystal was relaxed beforehand in r²SCAN+rVV10 in VASP. The learned potential PET-MAD ranked its faces and endings, and with D3 chose the arrangement, and but for magnetic metals and some other magnets set the film's thinning and inner displacements and each slab's far face, which DFT holds as they are. r²SCAN+rVV10 in our DFT code (PAW, 480 eV, dipole correction) relaxed up to 6 Å on each side of the interface, and the same atoms of each slab alone, for up to three pairs of endings. The values are those of the pair with the highest work of separation less the cost of its two cuts, which is the potential's less what the bare slabs gain in DFT.", "check_against_measurements": {"summary": "The works were compared with published values for 30 pairs. The 6 pairs of solid elements, whose values rest on estimated surface energies, were 0.27 J/m² off (root mean square), but the 24 of a metal on a carbide, nitride or boride, mostly measured as liquid drops and then raised by 28% (the median by which the solid metals' calculated surface energies exceed their liquids' measured surface tensions), were 1.3 J/m² too high on average, and their differences hardly beat predicting none (1.15 against 1.26 J/m²). The work functions of 41 faces, nearly all of elements, were 0.31 eV off, and 0.11 eV too low on average. Works between other compounds, and the distance, are unchecked. About a fifth of the library was added after this comparison: most of its magnets, ordered alloys and semimetals, every crystal of over 24 atoms, and those with Pr, Nd or a noble gas.", "properties": {"work of separation": {"bar": "missed, with an error in a change of 1.18 J/m², against a bar of 0.45 and 1.44 for predicting no change", "least_change_taken_as_resolved": "1.45 J/m²"}, "contact potential": {"bar": "missed, with an error in a change of 0.41 eV, against a bar of 0.30 and 0.82 for predicting no change", "least_change_taken_as_resolved": "0.45 eV"}}}, "warnings": ["Nothing tests how far the two crystals would react in time, or whether this interface could be grown. Other faces, endings or oxygen contents can give very different values."], "substrate": {"formula": "Co", "space_group": "Fm-3m", "lattice_lengths_A": [3.502, 3.502, 3.502], "face": "(100)", "cells_in_the_ending": 1, "outer_planes_before_relaxing": "Co, Co at 1.8 Å", "bare_work_function_eV": 4.45}, "film": {"formula": "Ag3Sn", "space_group": "Pmmn", "lattice_lengths_A": [4.764, 6.022, 5.165], "face": "(100)", "cells_in_the_ending": 1, "outer_planes_before_relaxing": "Ag₃Sn, Ag₃Sn at 2.4 Å", "on_the_relaxed_bare_face": "each element's outermost atom lies at a depth of 0.0 Å for Sn and 0.1 Å for Ag", "note": "The lattice lengths are the unstrained crystal's, and the bare levels the strained film's.", "bare_work_function_eV": 4.53}, "fit": "2 cells of Ag₃Sn(100) on 10 of Co(100), with [001] along [011], in 61.3 Å² and 110 atoms; the film is strained by +2.8% and −4.1% in the plane and +1.0% along its normal", "values": {"work_of_separation_J_per_m2": 2.65, "shortest_distance_across_A": 2.6, "contact_potential_eV": 0.08}, "standard_errors": {}, "definitions": {"work_of_separation_J_per_m2": "The energy to part the interface into two relaxed slabs, with the film still strained.", "shortest_distance_across_A": "The shortest distance between an atom of the substrate and one of the film.", "contact_potential_eV": "The film's work function less the substrate's, on the bare faces that join."}, "search": ["the learned potential PET-MAD, with D3's dispersion, relaxed 32 placings, and has a work of separation of 3.46 J/m² for this one", "Ag₃Sn ends, before relaxing and in one cell of its face, in Ag₃Sn, Ag₃Sn at 2.4 Å", "the potential has no spin, and was given Ni in place of Co", "in the search, ferromagnetic Co kept its bulk's structure throughout"], "other_endings": [], "bonding": "shortest distance across 2.60 Å (Sn–Co, the film's atom first); contacts within 1.17 times their covalent radii and 0.7 Å of both atoms' shortest: Sn–Co 9.8 per nm² at 2.60–2.76 Å, Ag–Co 31.0 per nm² at 2.65–3.17 Å", "structure": {"cell_A": [[4.953, 0.0, 0.0], [0.0, 12.382, 0.0], [0.0, 0.0, 35.84]], "symbols": "Co Co Co Co Co Co Co Co Co Co Co Co Co Co Co Co Co Co Co Co Co Co Co Co Co Co Co Co Co Co Co Co Co Co Co Co Co Co Co Co Co Co Co Co Co Co Co Co Co Co Co Co Co Co Co Co Co Co Co Co Co Co Co Co Co Co Co Co Co Co Ag Ag Ag Sn Ag Ag Ag Sn Ag Ag Ag Sn Ag Ag Ag Sn Ag Ag Ag Sn Ag Ag Ag Sn Ag Ag Ag Sn Ag Ag Ag Sn Ag Ag Ag Sn Ag Ag Ag Sn", "substrate_atoms": 70, "positions_from_the_learned_potential_A": [[0.0, 0.0, 6.69], [1.24, 1.24, 8.44], [0.0, 0.0, 10.19], [1.24, 1.24, 11.94], [0.0, 0.0, 13.69], [1.24, 1.24, 15.44], [0.0, 0.0, 17.2], [0.0, 2.48, 6.69], [1.24, 3.71, 8.44], [0.0, 2.48, 10.19], [1.24, 3.71, 11.94], [0.0, 2.48, 13.69], [1.24, 3.71, 15.44], [0.0, 2.48, 17.2], [0.0, 4.95, 6.69], [1.24, 6.19, 8.44], [0.0, 4.95, 10.19], [1.24, 6.19, 11.94], [0.0, 4.95, 13.69], [1.24, 6.19, 15.44], [0.0, 4.95, 17.2], [0.0, 7.43, 6.69], [1.24, 8.67, 8.44], [0.0, 7.43, 10.19], [1.24, 8.67, 11.94], [0.0, 7.43, 13.69], [1.24, 8.67, 15.44], [0.0, 7.43, 17.2], [4.95, 9.91, 6.69], [1.24, 11.14, 8.44], [4.95, 9.91, 10.19], [1.24, 11.14, 11.94], [4.95, 9.91, 13.69], [1.24, 11.14, 15.44], [4.95, 9.91, 17.2], [2.48, 0.0, 6.69], [3.71, 1.24, 8.44], [2.48, 0.0, 10.19], [3.71, 1.24, 11.94], [2.48, 0.0, 13.69], [3.71, 1.24, 15.44], [2.48, 0.0, 17.2], [2.48, 2.48, 6.69], [3.71, 3.71, 8.44], [2.48, 2.48, 10.19], [3.71, 3.71, 11.94], [2.48, 2.48, 13.69], [3.71, 3.71, 15.44], [2.48, 2.48, 17.2], [2.48, 4.95, 6.69], [3.71, 6.19, 8.44], [2.48, 4.95, 10.19], [3.71, 6.19, 11.94], [2.48, 4.95, 13.69], [3.71, 6.19, 15.44], [2.48, 4.95, 17.2], [2.48, 7.43, 6.69], [3.71, 8.67, 8.44], [2.48, 7.43, 10.19], [3.71, 8.67, 11.94], [2.48, 7.43, 13.69], [3.71, 8.67, 15.44], [2.48, 7.43, 17.2], [2.48, 9.91, 6.69], [3.71, 11.14, 8.44], [2.48, 9.91, 10.19], [3.71, 11.14, 11.94], [2.48, 9.91, 13.69], [3.71, 11.14, 15.44], [2.48, 9.91, 17.2], [3.79, 1.8, 28.88], [1.3, 0.23, 28.89], [1.3, 3.38, 28.89], [3.8, 4.9, 29.15], [2.04, 4.9, 26.52], [4.49, 0.2, 26.53], [4.49, 3.41, 26.53], [1.97, 1.8, 26.51], [3.76, 1.8, 24.1], [1.26, 0.26, 24.1], [1.26, 3.34, 24.1], [3.77, 4.9, 24.1], [2.01, 4.9, 21.72], [4.48, 0.2, 21.69], [4.51, 3.35, 21.7], [1.98, 1.82, 21.75], [3.71, 1.77, 19.37], [1.23, 0.47, 19.4], [1.23, 3.42, 19.31], [3.73, 4.88, 19.34], [3.79, 7.99, 28.88], [1.3, 6.42, 28.89], [1.3, 9.57, 28.89], [3.8, 11.09, 29.15], [2.04, 11.09, 26.52], [4.49, 6.39, 26.53], [4.49, 9.6, 26.53], [1.97, 7.99, 26.51], [3.76, 7.99, 24.1], [1.26, 6.45, 24.1], [1.26, 9.53, 24.1], [3.77, 11.09, 24.1], [2.01, 11.08, 21.63], [4.51, 6.44, 21.7], [4.49, 9.59, 21.69], [1.98, 7.98, 21.74], [3.71, 8.04, 19.39], [1.23, 6.4, 19.29], [1.23, 9.33, 19.38], [3.74, 11.12, 19.12]], "relaxed_positions_A": [[0.0, 0.0, 6.69], [1.24, 1.24, 8.44], [0.0, 0.0, 10.19], [1.24, 1.24, 11.94], [0.0, -0.0, 13.68], [1.24, 1.24, 15.43], [-0.01, 0.01, 17.13], [0.0, 2.48, 6.69], [1.24, 3.71, 8.44], [0.0, 2.48, 10.19], [1.24, 3.71, 11.94], [-0.0, 2.48, 13.69], [1.24, 3.72, 15.42], [0.01, 2.47, 17.12], [0.0, 4.95, 6.69], [1.24, 6.19, 8.44], [0.0, 4.95, 10.19], [1.24, 6.19, 11.94], [-0.01, 4.95, 13.69], [1.24, 6.19, 15.42], [0.03, 4.95, 17.14], [0.0, 7.43, 6.69], [1.24, 8.67, 8.44], [0.0, 7.43, 10.19], [1.24, 8.67, 11.94], [-0.0, 7.43, 13.69], [1.24, 8.67, 15.43], [0.01, 7.44, 17.12], [4.95, 9.91, 6.69], [1.24, 11.14, 8.44], [4.95, 9.91, 10.19], [1.24, 11.14, 11.94], [4.96, 9.91, 13.68], [1.24, 11.14, 15.45], [4.94, 9.89, 17.13], [2.48, 0.0, 6.69], [3.71, 1.24, 8.44], [2.48, 0.0, 10.19], [3.71, 1.24, 11.94], [2.47, -0.0, 13.68], [3.71, 1.23, 15.42], [2.49, 0.01, 17.13], [2.48, 2.48, 6.69], [3.71, 3.71, 8.44], [2.48, 2.48, 10.19], [3.71, 3.71, 11.94], [2.48, 2.48, 13.68], [3.71, 3.72, 15.45], [2.47, 2.46, 17.12], [2.48, 4.95, 6.69], [3.71, 6.19, 8.44], [2.48, 4.95, 10.19], [3.71, 6.19, 11.94], [2.48, 4.95, 13.69], [3.71, 6.19, 15.45], [2.44, 4.95, 17.15], [2.48, 7.43, 6.69], [3.71, 8.67, 8.44], [2.48, 7.43, 10.19], [3.71, 8.67, 11.94], [2.48, 7.43, 13.68], [3.71, 8.67, 15.42], [2.46, 7.45, 17.12], [2.48, 9.91, 6.69], [3.71, 11.14, 8.44], [2.48, 9.91, 10.19], [3.71, 11.14, 11.94], [2.47, 9.91, 13.69], [3.71, 11.14, 15.42], [2.48, 9.89, 17.13], [3.78, 1.8, 28.97], [1.29, 0.23, 28.98], [1.29, 3.38, 28.98], [3.79, 4.9, 29.24], [2.03, 4.9, 26.61], [4.48, 0.2, 26.62], [4.48, 3.41, 26.62], [1.96, 1.8, 26.61], [3.75, 1.8, 24.2], [1.25, 0.26, 24.19], [1.25, 3.34, 24.2], [3.76, 4.9, 24.2], [2.0, 4.9, 21.81], [4.49, 0.21, 21.78], [4.51, 3.34, 21.76], [1.98, 1.83, 21.8], [3.72, 1.75, 19.38], [1.24, 0.42, 19.44], [1.24, 3.42, 19.33], [3.72, 4.88, 19.41], [3.78, 7.99, 28.97], [1.29, 6.42, 28.98], [1.29, 9.57, 28.98], [3.79, 11.09, 29.24], [2.03, 11.09, 26.61], [4.48, 6.39, 26.62], [4.48, 9.6, 26.62], [1.96, 8.0, 26.61], [3.75, 8.0, 24.2], [1.25, 6.45, 24.19], [1.25, 9.54, 24.2], [3.76, 11.09, 24.2], [2.01, 11.09, 21.73], [4.5, 6.45, 21.75], [4.49, 9.59, 21.78], [1.98, 7.98, 21.79], [3.72, 8.05, 19.4], [1.23, 6.4, 19.31], [1.24, 9.37, 19.42], [3.74, 11.11, 19.23]], "largest_force_eV_per_A": 0.047}, "run_times": ["structure search with the learned potential PET-MAD and D3 (110 atoms): 124 s on 16 vCPUs (AMD EPYC).", "r²SCAN+rVV10 relaxation of a slab in our DFT code, 3 runs (40 to 110 atoms): 90 to 925 s each on 16 vCPUs (Intel Xeon).", "r²SCAN+rVV10 single point of a slab in our DFT code (110 atoms): 679 s on 60 vCPUs (Intel Xeon).", "r²SCAN+rVV10 single point of a slab in our DFT code, 2 runs (40 to 70 atoms): 107 to 652 s each on 16 vCPUs (Intel Xeon)."]}